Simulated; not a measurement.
{"series": "Ions by the loss of Cl from AsOₙCl, in the gas", "what_changes": "the number of O ligands, n", "about": "These values are gathered from the members' own records, and the series may have further members that aren't given here. A pair of members is compared in the methods that have both. The methods disagree on it if two put it in opposite orders, each by more than any stated margin, and it's otherwise too close to tell if one is within that margin. Signs are counted likewise. A percentage is null where the mean size is within the margin. Agreement between methods doesn't show that they're right.", "quantities": [{"quantity": "the threshold at 0 K of dissociative attachment, with the electron on what is lost, in eV", "methods_and_checks": ["A threshold is the least energy that an electron has to bring for the parts at rest, with no barrier or resonance calculated, and a negative one means that the step gives out energy. Single points in PySCF, in a triple-zeta basis with diffuse functions (quadruple zeta for CCSD(T)), on ωB97X-D3(BJ) structures, with a shared spin–orbit shift and, unless the value is vertical, zero-point energy. A member may never have been made. Each ion has the lowest form that any start reached. Other isomers weren't searched for, and may lie lower. Thresholds of attachment aren't checked against measurements."], "members": [{"member": "e⁻ + AsCl → As + Cl⁻", "ωB97M-V": -0.41, "PBE0-D3(BJ)": -0.29, "r²SCAN-D4": -0.28, "B2GP-PLYP-D3(BJ)": -0.43, "CCSD(T)": -0.55}, {"member": "e⁻ + AsOCl → AsO + Cl⁻", "ωB97M-V": -0.15, "PBE0-D3(BJ)": -0.04, "r²SCAN-D4": -0.03, "B2GP-PLYP-D3(BJ)": -0.15, "CCSD(T)": -0.14}, {"member": "e⁻ + AsO2Cl → AsO2 + Cl⁻", "ωB97M-V": -1.0, "PBE0-D3(BJ)": -0.91, "r²SCAN-D4": -1.0, "B2GP-PLYP-D3(BJ)": -0.95, "CCSD(T)": -0.87}], "agreement": {"margin": 0.05, "all methods": {"on_each_member's_sign": {"agree": 2, "disagree": 0, "too_close_to_tell": 1}, "on_each_pair's_order": {"agree": 3, "disagree": 0}}, "PBE0-D3(BJ) against ωB97M-V": {"on_each_member's_sign": {"agree": 2, "disagree": 0, "too_close_to_tell": 1}, "on_each_pair's_order": {"agree": 3, "disagree": 0}, "mean_difference": 0.107, "mean_absolute_difference_as_percent_of_the_mean_size": 20.5, "mean_absolute_difference_in_changes_between_members_as_percent_of_their_mean_size": 3.5}, "r²SCAN-D4 against ωB97M-V": {"on_each_member's_sign": {"agree": 2, "disagree": 0, "too_close_to_tell": 1}, "on_each_pair's_order": {"agree": 3, "disagree": 0}, "mean_difference": 0.0833, "mean_absolute_difference_as_percent_of_the_mean_size": 16.0, "mean_absolute_difference_in_changes_between_members_as_percent_of_their_mean_size": 15.3}, "B2GP-PLYP-D3(BJ) against ωB97M-V": {"on_each_member's_sign": {"agree": 3, "disagree": 0}, "on_each_pair's_order": {"agree": 3, "disagree": 0}, "mean_difference": 0.01, "mean_absolute_difference_as_percent_of_the_mean_size": 4.5, "mean_absolute_difference_in_changes_between_members_as_percent_of_their_mean_size": 8.2}, "CCSD(T) against ωB97M-V": {"on_each_member's_sign": {"agree": 3, "disagree": 0}, "on_each_pair's_order": {"agree": 3, "disagree": 0}, "mean_difference": 0.0, "mean_absolute_difference_as_percent_of_the_mean_size": 17.9, "mean_absolute_difference_in_changes_between_members_as_percent_of_their_mean_size": 31.8}}}, {"quantity": "the threshold at 0 K of dissociative ionisation, in eV", "methods_and_checks": ["A threshold is the least energy that an electron has to bring for the parts at rest, with no barrier or resonance calculated, and a negative one means that the step gives out energy. Single points in PySCF, in a triple-zeta basis with diffuse functions (quadruple zeta for CCSD(T)), on ωB97X-D3(BJ) structures, with a shared spin–orbit shift and, unless the value is vertical, zero-point energy. A member may never have been made. Each ion has the lowest form that any start reached. Other isomers weren't searched for, and may lie lower. The check that follows covers only the members that are marked as within it. On 16 measured thresholds of dissociative ionisation (of halomethanes, three hydrides and three carbonyls), ωB97M-V is off by a mean of 0.25 eV (2.1%), which passes the limit of 3% that was set beforehand, as do its trends."], "members": [{"member": "e⁻ + AsCl → As⁺ + Cl + 2 e⁻", "note": "One determinant may give only part of the spin–orbit lowering of the free As⁺, so thresholds that produce it may be too high.", "ωB97M-V": 12.79, "PBE0-D3(BJ)": 13.05, "r²SCAN-D4": 13.26, "B2GP-PLYP-D3(BJ)": 12.76, "CCSD(T)": 12.77}, {"member": "e⁻ + AsOCl → AsO⁺ + Cl + 2 e⁻", "ωB97M-V": 11.77, "PBE0-D3(BJ)": 11.97, "r²SCAN-D4": 12.05, "B2GP-PLYP-D3(BJ)": 11.63, "CCSD(T)": 11.65}, {"member": "e⁻ + AsO2Cl → AsO2⁺ + Cl + 2 e⁻", "ωB97M-V": 13.07, "PBE0-D3(BJ)": 13.32, "r²SCAN-D4": 13.43, "B2GP-PLYP-D3(BJ)": 13.3, "CCSD(T)": 13.31}], "agreement": {"margin": 0.05, "all methods": {"on_each_member's_sign": {"agree": 3, "disagree": 0}, "on_each_pair's_order": {"agree": 3, "disagree": 0}}, "PBE0-D3(BJ) against ωB97M-V": {"on_each_member's_sign": {"agree": 3, "disagree": 0}, "on_each_pair's_order": {"agree": 3, "disagree": 0}, "mean_difference": 0.237, "mean_absolute_difference_as_percent_of_the_mean_size": 1.9, "mean_absolute_difference_in_changes_between_members_as_percent_of_their_mean_size": 4.6}, "r²SCAN-D4 against ωB97M-V": {"on_each_member's_sign": {"agree": 3, "disagree": 0}, "on_each_pair's_order": {"agree": 3, "disagree": 0}, "mean_difference": 0.37, "mean_absolute_difference_as_percent_of_the_mean_size": 2.9, "mean_absolute_difference_in_changes_between_members_as_percent_of_their_mean_size": 14.6}, "B2GP-PLYP-D3(BJ) against ωB97M-V": {"on_each_member's_sign": {"agree": 3, "disagree": 0}, "on_each_pair's_order": {"agree": 3, "disagree": 0}, "mean_difference": 0.02, "mean_absolute_difference_as_percent_of_the_mean_size": 1.1, "mean_absolute_difference_in_changes_between_members_as_percent_of_their_mean_size": 28.5}, "CCSD(T) against ωB97M-V": {"on_each_member's_sign": {"agree": 3, "disagree": 0}, "on_each_pair's_order": {"agree": 3, "disagree": 0}, "mean_difference": 0.0333, "mean_absolute_difference_as_percent_of_the_mean_size": 1.0, "mean_absolute_difference_in_changes_between_members_as_percent_of_their_mean_size": 27.7}}}, {"quantity": "the threshold at 0 K of dissociative attachment, with the electron on what remains, in eV", "methods_and_checks": ["A threshold is the least energy that an electron has to bring for the parts at rest, with no barrier or resonance calculated, and a negative one means that the step gives out energy. Single points in PySCF, in a triple-zeta basis with diffuse functions (quadruple zeta for CCSD(T)), on ωB97X-D3(BJ) structures, with a shared spin–orbit shift and, unless the value is vertical, zero-point energy. A member may never have been made. Each ion has the lowest form that any start reached. Other isomers weren't searched for, and may lie lower. Thresholds of attachment aren't checked against measurements."], "members": [{"member": "e⁻ + AsCl → As⁻ + Cl", "ωB97M-V": 2.38, "PBE0-D3(BJ)": 2.44, "r²SCAN-D4": 2.44, "B2GP-PLYP-D3(BJ)": 2.37, "CCSD(T)": 2.26}, {"member": "e⁻ + AsOCl → AsO⁻ + Cl", "ωB97M-V": 2.16, "PBE0-D3(BJ)": 2.07, "r²SCAN-D4": 2.07, "B2GP-PLYP-D3(BJ)": 2.13, "CCSD(T)": 2.13}, {"member": "e⁻ + AsO2Cl → AsO2⁻ + Cl", "ωB97M-V": -0.97, "PBE0-D3(BJ)": -0.77, "r²SCAN-D4": -0.71, "B2GP-PLYP-D3(BJ)": -0.96, "CCSD(T)": -0.9}], "agreement": {"margin": 0.05, "all methods": {"on_each_member's_sign": {"agree": 3, "disagree": 0}, "on_each_pair's_order": {"agree": 3, "disagree": 0}}, "PBE0-D3(BJ) against ωB97M-V": {"on_each_member's_sign": {"agree": 3, "disagree": 0}, "on_each_pair's_order": {"agree": 3, "disagree": 0}, "mean_difference": 0.0567, "mean_absolute_difference_as_percent_of_the_mean_size": 6.4, "mean_absolute_difference_in_changes_between_members_as_percent_of_their_mean_size": 8.7}, "r²SCAN-D4 against ωB97M-V": {"on_each_member's_sign": {"agree": 3, "disagree": 0}, "on_each_pair's_order": {"agree": 3, "disagree": 0}, "mean_difference": 0.0767, "mean_absolute_difference_as_percent_of_the_mean_size": 7.4, "mean_absolute_difference_in_changes_between_members_as_percent_of_their_mean_size": 10.4}, "B2GP-PLYP-D3(BJ) against ωB97M-V": {"on_each_member's_sign": {"agree": 3, "disagree": 0}, "on_each_pair's_order": {"agree": 3, "disagree": 0}, "mean_difference": -0.01, "mean_absolute_difference_as_percent_of_the_mean_size": 0.9, "mean_absolute_difference_in_changes_between_members_as_percent_of_their_mean_size": 1.2}, "CCSD(T) against ωB97M-V": {"on_each_member's_sign": {"agree": 3, "disagree": 0}, "on_each_pair's_order": {"agree": 3, "disagree": 0}, "mean_difference": -0.0267, "mean_absolute_difference_as_percent_of_the_mean_size": 4.0, "mean_absolute_difference_in_changes_between_members_as_percent_of_their_mean_size": 5.7}}}]}